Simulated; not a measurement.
{"material": "amorphous SiO₂/largely crystalline HfO₂ with an oxide layer of 75% Dy and 25% Zr", "family": "dipole layers between amorphous silica and largely crystalline hafnia", "design": {"dopant": "Dy", "codopant": "Zr", "share": 25}, "added_cations_1e14_per_cm2": {"Dy": 5.44, "Zr": 1.81}, "method": "Learned potentials made this structure. NEP89 quenched the two films, and PET-MAD relaxed them, and then, with every mass set to 25 u, melted the middle of the stack at 5000 K, held it at 3200 K for 4.5 ps, cooled it to 1400 K in 9 ps and then to 100 K, and relaxed it. r²SCAN in our DFT code at 500 eV (PAW, Γ point, dipole correction) then relaxed it for up to 12 steps, towards 0.12 eV/Å. Atoms tagged 0 stayed where the potentials put them, and those tagged 2 moved as one body. The undoped stacks' and crystalline oxides' values were calculated beforehand in our DFT code, with the same PAW files. A threshold shift is the vacuum step of a blank, which is the same stack with a layer of HfO₂, less this stack's. The learned potential is poor for open 4f shells, so it melted Y in place of Dy, and only the DFT relaxation tells the two apart. There Dy is trivalent, with its 4f electrons held in the core, so their levels are left out of the gap.", "check_against_measurements": "This method missed its check: for six elements, differences between mean shifts were 0.32 V off, where 0.25 was allowed and predicting no change gives 0.44. That supports a large change's direction, and not its size. The other quantities are unchecked. Measured with Dy alone, in other stacks: about −0.25 V from a 1 nm cap, of which an unknown share reached the interface (Van Elshocht et al., Journal of Vacuum Science and Technology B 27, 209, 2009). No measured shift was compared for Zr.", "limits": "There is no silicon channel, gate metal or fixed charge, and the layer was put at the interface by hand. The potentials have no explicit long-range electrostatics. PET-MAD's energies favour large dipoles more than r²SCAN's do, so it probably exaggerates differences between layers. The slab's free faces can set its gap. The melt's height is fixed by an assumed volume for each oxide, which the added thickness mostly repeats.", "note": "This is one small glass. Its step scatters from glass to glass by 0.6 to 1.2 V, depending on the layer, so only the mean of many is a prediction. A state's shares are as our DFT code divides it among the atoms, and another division would give other shares.", "caution": "Some of these results are doubtful; see the notes after them.", "zero_of_the_shifts": "The blank only adds HfO₂ to HfO₂, which should shift nothing, yet its vacuum step lies 0.26 ± 0.05 V from that of the stack with no layer, for an unknown cause. So the zero of these shifts is unsure by about that much, and those from the blank were mostly more negative than the measured ones.", "threshold_shift_of_all_cells_V": {"mean": -0.361, "standard_error": 0.074, "cells": 127, "mean_from_the_stack_with_no_layer": -0.1}, "r2SCAN": {"vacuum_step_hafnia_less_silica_eV": -1.941, "slab_gap_eV": 2.429, "highest_filled_state_shares": {"O": 0.93, "Si": 0.07, "Hf": 0.0, "Dy": 0.0, "Zr": 0.0}, "lowest_empty_state_shares": {"O": 0.36, "Si": 0.01, "Hf": 0.16, "Dy": 0.02, "Zr": 0.45}, "threshold_shift_V": 0.382, "largest_force_left_eV_per_angstrom": 0.076, "dopants": {"Dy": {"effective_coordination_number": 5.09, "oxygen_bond_angstrom": 2.255, "share_of_its_oxygens_on_Si": 0.5, "share_of_its_oxygens_on_Hf": 0.36}, "Zr": {"effective_coordination_number": 3.97, "oxygen_bond_angstrom": 2.021, "share_of_its_oxygens_on_Si": 0.44, "share_of_its_oxygens_on_Hf": 0.44}}, "Si_O_Si_bridges": 42, "oxygens_on_one_Si": 12, "O_O_bonds": 0}, "structure_from_the_learned_potentials": {"cell_angstrom": [10.5, 10.5, 29.0], "elements": "O O Si O O O O Si Si O O Si O O O Si O O Si Si Si O O Si O O O Si O O Si Si O O O O O Si Si O O O Si Si O O Si O O Si O O O O O O O O O Si O Si Si O O O O Si Si O O Si O Hf O Hf O Hf Hf O O Hf Hf O O O O Hf O O O O O O O Hf O Hf O Hf O Hf O O Hf O O Hf O O O Hf O Hf O O O O O Hf O O O Hf O O O O Hf Hf O Hf Hf Hf O O O Hf O O O O O Hf Dy O Dy Dy O O O O Zr O O O Dy O Dy O Zr O O O Dy", "tags": "011101000101001110010010000011001100010010101110111010100001101011110111112211121121222211222112111112122111222222221111121112121221121222211222111111111111111111111", "positions_angstrom": [[2.293, 9.936, 7.055], [5.888, 9.858, 13.837], [2.993, 9.729, 12.336], [2.819, 5.173, 10.775], [10.026, 10.475, 7.261], [8.903, 6.519, 12.714], [7.614, 9.796, 5.952], [3.198, 8.731, 6.461], [0.568, 2.601, 8.528], [4.888, 1.677, 15.123], [9.346, 1.275, 5.164], [4.247, 1.717, 11.112], [1.461, 1.271, 8.536], [9.196, 4.045, 5.295], [6.957, 3.806, 13.69], [6.825, 5.471, 9.483], [7.213, 8.604, 12.067], [6.15, 9.936, 8.107], [1.002, 10.329, 7.955], [5.743, 8.541, 12.838], [3.392, 6.002, 7.337], [3.493, 7.612, 7.614], [5.588, 7.046, 13.393], [0.441, 7.893, 5.661], [5.853, 1.203, 6.146], [0.282, 7.858, 7.302], [1.754, 5.787, 7.404], [6.083, 5.442, 6.603], [7.503, 6.673, 10.397], [5.334, 0.612, 10.543], [0.398, 6.431, 8.113], [9.341, 2.633, 6.084], [7.67, 4.186, 9.368], [3.741, 2.814, 10.029], [2.081, 8.043, 5.389], [0.166, 2.857, 6.986], [4.703, 9.292, 5.979], [3.969, 4.416, 9.863], [6.062, 10.117, 6.491], [10.09, 9.16, 5.08], [1.197, 2.37, 14.513], [6.029, 2.026, 8.606], [10.315, 5.858, 13.247], [9.2, 10.286, 5.855], [0.83, 9.407, 9.283], [1.117, 3.841, 9.429], [0.32, 9.361, 10.799], [9.614, 5.577, 7.517], [10.208, 0.345, 11.212], [4.531, 3.202, 15.615], [9.749, 2.199, 9.436], [6.267, 6.156, 8.046], [4.345, 8.887, 11.99], [4.55, 5.86, 6.136], [4.976, 2.615, 12.227], [10.116, 6.56, 5.149], [7.469, 5.895, 5.83], [5.995, 3.833, 6.607], [8.076, 2.392, 7.064], [6.339, 0.581, 9.262], [3.073, 0.761, 11.73], [9.087, 5.544, 5.94], [8.991, 1.314, 10.518], [3.85, 4.76, 8.307], [9.602, 8.324, 10.997], [0.488, 5.037, 11.962], [5.364, 5.085, 10.432], [1.206, 5.064, 10.507], [6.465, 2.39, 7.089], [7.851, 0.408, 9.818], [0.582, 6.359, 9.706], [8.296, 7.505, 11.526], [6.433, 4.653, 20.232], [8.31, 0.659, 19.755], [4.634, 0.52, 21.911], [8.126, 1.781, 23.49], [9.89, 7.128, 19.958], [1.131, 6.006, 19.723], [2.937, 3.356, 18.695], [6.372, 2.932, 23.919], [3.153, 3.181, 16.587], [6.301, 8.676, 18.376], [9.872, 4.367, 22.388], [9.918, 1.874, 20.073], [4.634, 5.769, 21.905], [9.879, 0.491, 23.864], [1.123, 0.525, 21.906], [4.628, 7.029, 23.487], [9.901, 3.175, 16.584], [8.315, 1.562, 14.795], [9.882, 8.182, 23.917], [8.13, 8.497, 22.104], [4.631, 8.496, 22.098], [8.069, 7.661, 18.271], [4.928, 2.284, 18.781], [4.627, 1.782, 23.49], [7.855, 2.323, 18.692], [4.605, 6.169, 19.814], [4.643, 7.569, 18.214], [6.327, 3.699, 18.433], [8.592, 10.231, 18.002], [1.124, 1.782, 23.489], [8.134, 4.814, 18.1], [1.123, 3.249, 22.097], [1.126, 7.032, 23.484], [2.887, 9.823, 20.219], [2.862, 1.863, 20.107], [9.864, 3.338, 18.644], [6.383, 0.491, 23.862], [4.626, 3.243, 22.095], [2.876, 5.74, 23.849], [9.879, 9.619, 22.39], [8.122, 5.775, 21.907], [2.875, 4.362, 22.385], [8.124, 3.248, 22.099], [1.118, 5.772, 21.904], [4.356, 10.114, 18.05], [2.799, 4.63, 20.277], [2.843, 7.159, 19.967], [9.982, 8.571, 18.438], [4.531, 4.798, 18.377], [2.876, 8.179, 23.915], [1.128, 9.909, 18.324], [4.465, 0.626, 19.785], [9.87, 4.632, 20.204], [6.377, 5.74, 23.863], [4.11, 4.277, 14.505], [6.376, 8.181, 23.92], [2.778, 8.589, 18.382], [6.382, 9.615, 22.393], [8.134, 0.524, 21.908], [1.142, 0.759, 19.781], [8.109, 6.138, 19.739], [6.375, 4.366, 22.389], [5.98, 3.636, 16.391], [9.874, 2.933, 23.917], [2.876, 0.49, 23.857], [8.128, 7.029, 23.491], [2.875, 2.931, 23.915], [6.398, 10.147, 19.982], [9.865, 9.827, 20.236], [1.129, 8.499, 22.093], [9.873, 5.741, 23.859], [2.88, 9.615, 22.39], [4.449, 10.044, 15.629], [6.425, 9.288, 16.47], [5.342, 4.932, 12.877], [10.13, 1.395, 13.39], [8.438, 1.906, 11.922], [10.206, 9.985, 14.241], [6.364, 7.222, 20.03], [1.608, 9.074, 11.74], [1.119, 3.7, 15.797], [0.797, 6.99, 13.893], [1.135, 7.349, 18.166], [2.746, 9.735, 13.946], [8.416, 9.986, 15.808], [1.168, 2.223, 18.32], [8.094, 3.808, 15.443], [2.65, 8.746, 16.304], [1.066, 8.668, 14.972], [10.044, 8.56, 16.35], [10.084, 4.769, 14.47], [1.171, 4.644, 18.15], [6.577, 1.624, 13.298]]}, "structure_after_r2SCAN": {"cell_angstrom": [10.5, 10.5, 29.0], "elements": "O O Si O O O O Si Si O O Si O O O Si O O Si Si Si O O Si O O O Si O O Si Si O O O O O Si Si O O O Si Si O O Si O O Si O O O O O O O O O Si O Si Si O O O O Si Si O O Si O Hf O Hf O Hf Hf O O Hf Hf O O O O Hf O O O O O O O Hf O Hf O Hf O Hf O O Hf O O Hf O O O Hf O Hf O O O O O Hf O O O Hf O O O O Hf Hf O Hf Hf Hf O O O Hf O O O O O Hf Dy O Dy Dy O O O O Zr O O O Dy O Dy O Zr O O O Dy", "tags": "011101000101001110010010000011001100010010101110111010100001101011110111112211121121222211222112111112122111222222221111121112121221121222211222111111111111111111111", "positions_angstrom": [[2.293, 9.936, 7.055], [5.904, 9.859, 13.705], [3.003, 9.7, 12.218], [2.832, 5.138, 10.781], [10.026, 10.475, 7.261], [8.895, 6.501, 12.66], [7.614, 9.796, 5.952], [3.198, 8.731, 6.461], [0.568, 2.601, 8.528], [4.843, 1.615, 14.95], [9.346, 1.275, 5.164], [4.237, 1.716, 11.055], [1.461, 1.271, 8.536], [9.196, 4.045, 5.295], [6.94, 3.785, 13.586], [6.83, 5.428, 9.453], [7.223, 8.578, 11.981], [6.15, 9.936, 8.107], [1.002, 10.329, 7.955], [5.746, 8.537, 12.723], [3.392, 6.002, 7.337], [3.493, 7.612, 7.614], [5.561, 7.065, 13.32], [0.441, 7.893, 5.661], [5.853, 1.203, 6.146], [0.282, 7.858, 7.302], [1.754, 5.787, 7.404], [6.083, 5.442, 6.603], [7.522, 6.633, 10.347], [5.419, 0.649, 10.585], [0.398, 6.431, 8.113], [9.341, 2.633, 6.084], [7.646, 4.139, 9.323], [3.743, 2.786, 9.948], [2.081, 8.043, 5.389], [0.166, 2.857, 6.986], [4.703, 9.292, 5.979], [3.975, 4.393, 9.849], [6.062, 10.117, 6.491], [10.09, 9.16, 5.08], [1.206, 2.363, 14.32], [6.029, 2.026, 8.606], [10.293, 5.808, 13.168], [9.2, 10.286, 5.855], [0.847, 9.389, 9.261], [1.141, 3.834, 9.408], [0.313, 9.344, 10.762], [9.614, 5.577, 7.517], [10.205, 0.327, 11.169], [4.482, 3.132, 15.439], [9.752, 2.214, 9.426], [6.267, 6.156, 8.046], [4.358, 8.873, 11.854], [4.55, 5.86, 6.136], [4.888, 2.642, 12.188], [10.116, 6.56, 5.149], [7.469, 5.895, 5.83], [5.995, 3.833, 6.607], [8.076, 2.392, 7.064], [6.362, 0.584, 9.251], [3.062, 0.716, 11.586], [9.087, 5.544, 5.94], [8.992, 1.296, 10.468], [3.85, 4.76, 8.307], [9.605, 8.299, 10.937], [0.461, 4.966, 11.909], [5.368, 5.062, 10.408], [1.224, 5.048, 10.481], [6.465, 2.39, 7.089], [7.886, 0.375, 9.748], [0.614, 6.359, 9.703], [8.304, 7.476, 11.459], [6.4, 4.522, 20.016], [8.261, 0.512, 19.534], [4.588, 0.387, 21.685], [8.08, 1.649, 23.264], [9.84, 6.99, 19.725], [1.084, 5.871, 19.495], [2.9, 3.214, 18.502], [6.326, 2.8, 23.693], [3.114, 3.077, 16.412], [6.262, 8.533, 18.157], [9.826, 4.234, 22.162], [9.868, 1.719, 19.85], [4.587, 5.637, 21.68], [9.833, 0.358, 23.638], [1.077, 0.392, 21.681], [4.582, 6.896, 23.261], [9.894, 3.031, 16.388], [8.256, 1.495, 14.68], [9.836, 8.05, 23.691], [8.083, 8.365, 21.878], [4.585, 8.364, 21.873], [8.023, 7.489, 18.026], [4.897, 2.139, 18.584], [4.581, 1.649, 23.264], [7.801, 2.177, 18.493], [4.562, 6.044, 19.595], [4.599, 7.429, 18.003], [6.276, 3.552, 18.231], [8.511, 10.077, 17.782], [1.078, 1.649, 23.263], [8.091, 4.658, 17.855], [1.077, 3.116, 21.872], [1.079, 6.9, 23.258], [2.842, 9.685, 19.997], [2.826, 1.713, 19.892], [9.819, 3.183, 18.434], [6.337, 0.358, 23.636], [4.58, 3.111, 21.869], [2.829, 5.607, 23.623], [9.833, 9.486, 22.165], [8.076, 5.642, 21.681], [2.828, 4.23, 22.159], [8.077, 3.115, 21.874], [1.072, 5.64, 21.678], [4.338, 9.975, 17.844], [2.746, 4.498, 20.063], [2.792, 7.024, 19.751], [9.929, 8.429, 18.199], [4.489, 4.661, 18.185], [2.83, 8.047, 23.689], [1.075, 9.776, 18.101], [4.426, 0.482, 19.572], [9.823, 4.496, 19.978], [6.331, 5.607, 23.637], [4.067, 4.264, 14.39], [6.33, 8.049, 23.695], [2.736, 8.454, 18.167], [6.336, 9.482, 22.167], [8.088, 0.391, 21.683], [1.097, 0.616, 19.561], [8.068, 5.992, 19.503], [6.329, 4.234, 22.164], [5.929, 3.544, 16.218], [9.828, 2.801, 23.691], [2.83, 0.358, 23.632], [8.082, 6.897, 23.265], [2.829, 2.798, 23.689], [6.356, 9.999, 19.781], [9.811, 9.683, 20.008], [1.082, 8.366, 21.867], [9.827, 5.608, 23.633], [2.833, 9.482, 22.164], [4.432, 9.978, 15.463], [6.38, 9.12, 16.262], [5.336, 4.942, 12.812], [10.075, 1.386, 13.32], [8.409, 1.883, 11.854], [10.215, 9.963, 14.104], [6.332, 7.089, 19.81], [1.603, 9.023, 11.688], [1.105, 3.656, 15.638], [0.811, 6.919, 13.775], [1.091, 7.213, 17.94], [2.779, 9.717, 13.825], [8.345, 9.868, 15.574], [1.131, 2.086, 18.129], [8.067, 3.745, 15.354], [2.629, 8.66, 16.121], [1.061, 8.619, 14.802], [9.989, 8.45, 16.127], [10.044, 4.732, 14.389], [1.138, 4.51, 17.925], [6.541, 1.611, 13.154]]}, "notes_on_the_results": {"known_limit": "Where our DFT code holds a lanthanide's 4f shell in the core, it uses pslibrary's PAW files with an added f projector. That projector was set by agreement with VASP, so a repeat in VASP isn't wholly independent. "}, "run_times": ["melt and quench of 2 cells with the learned potential PET-MAD, 64 runs (165 atoms): 3,005 to 5,240 s each on 4 vCPUs (AMD EPYC).", "r²SCAN relaxation in our DFT code, 128 runs (165 atoms): 149 to 958 s each on 16 vCPUs (AMD EPYC, Intel Xeon).", "HSE06 single point in our DFT code, 4 runs (165 atoms): 611 to 1,019 s each on 16 vCPUs (AMD EPYC, Intel Xeon)."]}